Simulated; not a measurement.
{"fragment": "CH3CH2C", "formula": "C3H5", "face": "Ir(100)", "about": "Part of a network of reactions for the thermal atomic layer deposition of Ir on itself. The slab was cut from the crystal at rev-vdW-DF2's lattice (a = 3.859 Å), and is 7.7 Å thick, with its lowest 60% of atoms held. In rev-vdW-DF2 its surface energy is 22% above that of the lowest face that was tried, (111). In rev-vdW-DF2's tests of this slab with Cl, CO and an adatom, a finer k-mesh than the energies' moved an energy of adsorption by up to 0.009 eV (0.5%), a wider cell (where the site was the same) by 0.02 eV (0.9%), and more held layers by 0.06 eV (3.3%), where the percentages are of those energies' mean size. This face is as it was cut. A real clean Ir(100) takes on a denser, nearly hexagonal top layer, which many adsorbates undo, and which wasn't calculated.", "method": "Plane-wave PAW DFT. rev-vdW-DF2 made the structures and vibrations, from starts that learned potentials proposed, and r²SCAN+rVV10, optB88-vdW and RPBE are single points on those structures. optB88-vdW is close kin to rev-vdW-DF2, so their agreement shows little, and RPBE has no dispersion, so it binds large fragments too weakly. A star marks what is adsorbed. Each fragment is alone in its cell on a clean face, where a film that grows is crowded and rough. Energies are electronic, with no zero-point energy unless they say so. The slab is Ir80, with its lowest 48 atoms held, in a cell of 1.19 nm² by 25 Å, with a dipole correction. Its k-mesh is 2×2 shifted for structures and 3×3 shifted for energies, which are extrapolated from a Gaussian smearing of 0.2 eV. Each energy had a search for lower electronic states. rev-vdW-DF2's also tested for a magnet, and the other methods have spin only where it found one. Free molecules and solids were relaxed in rev-vdW-DF2 too, in cells and meshes of their own, and each method has one cutoff for them and the slab. Atoms count as bonded within 1.22 times the sum of their covalent radii plus 0.1 Å, and hollows of different stacking aren't told apart. Wavenumbers are with the slab held still, so by the reduced mass the stretch of a bond to one of its atoms is too low, by up to about half where that atom is much the lighter.", "search": "The learned potential PET-MAD relaxed 112 starts, which were made by docking it at random sites. It then tried 64 changes to the lowest. Another learned potential relaxed 144 more starts. DFT relaxed 4 of the proposed structures.", "known_errors": ["Against 9 binding energies of H, O and small molecules on Ru, Rh and Ir, derived from measurements, the mean absolute error was 0.33 eV (29% of the mean size) in rev-vdW-DF2, 0.49 (43%) in r²SCAN+rVV10, 0.33 (29%) in optB88-vdW and 0.29 (25%) in RPBE. In rev-vdW-DF2, all of them were too strong. RPBE's error is mostly that of NH₃ and two alkanes, which it binds too weakly or not at all. In rev-vdW-DF2, 7 differences between them of over 0.2 eV (0.61 on average) were 25% off, and 100% had the right sign. So rev-vdW-DF2 missed our pass mark (0.2 eV and 25%, with differences under 50% off and 85% right in sign). Trends between faces are barely tested. No measured case had a halogen, a precursor or a large ligand, or was on Mo or a compound.", "A random 75 early fragments were searched again, about three times as hard and from another seed. In rev-vdW-DF2 that found a state over 0.1 eV lower (3% of a mean formation energy) in 6 of them, by at most 0.8 eV. The larger ones among them had had about 50 to 65 starts on PET-MAD, where later ones have 112."], "first_starts_that_became_something_else_on_PET-MAD": {"CH3CCH* + H*": 1}, "formation_energy_eV": {"reaction": "3 CH4(g) → CH3CH2C* + 3.5 H2(g)", "rev-vdW-DF2": 1.12, "r²SCAN+rVV10": 1.21, "optB88-vdW": 1.2, "RPBE": 2.14, "range": "1.02 eV, 72% of their mean size (0.09 eV without RPBE)", "signs": "agree"}, "in_rev-vdW-DF2": {"bonded": "C to 4 Ir", "bonds_to_the_slab_Å": {"C1–Ir(s)": [2.17, 2.17, 2.18, 2.18]}, "own_bonds_Å": {"C1–C2": 1.52, "C2–H3": 1.1, "C2–H4": 1.1, "C2–C5": 1.53, "C5–H6": 1.1, "C5–H7": 1.1, "C5–H8": 1.1}, "bader_charge_e": -0.32, "bader_charges_e": {"C1": -0.46, "C2": 0.06, "H3": 0.02, "H4": 0.02, "C5": 0.03, "H6": 0.0, "H7": 0.01, "H8": 0.0}, "work_function_eV": {"clean": 5.81, "with_it": 5.38}, "d_band_centre_of_the_bonded_atoms_when_clean_eV": -2.02, "largest_move_of_a_slab_atom_Å": 0.06, "wavenumbers_cm-1": "38 103 139 214 246 331 357 502 748 891 1026 1030 1037 1226 1264 1352 1397 1430 1433 2907 2930 2938 2993 3016", "poses_and_their_eV_above_it_on_the_structures_mesh": [["C to 4 Ir", 0.0], ["C to 2 Ir", 0.29]], "structure_Å": "C1 0.00 0.00 1.11; C2 0.00 -0.05 2.63; H3 0.88 -0.63 2.96; H4 -0.89 -0.61 2.96; C5 0.02 1.33 3.30; H6 -0.86 1.92 3.01; H7 0.03 1.23 4.39; H8 0.92 1.90 3.00; Ir(s) 1.34 1.33 0.04; Ir(s) 1.34 -1.35 0.04; Ir(s) -1.34 1.33 0.04; Ir(s) -1.34 -1.35 0.04"}, "run_times": ["a search for a fragment's poses with the learned potential PET-MAD (88 atoms): 746 s on 16 vCPUs (Intel Xeon).", "relaxations with a learned potential, and not DFT (88 atoms): 23 s on one shared H100.", "rev-vdW-DF2 relaxation of a slab, 5 runs (80 to 88 atoms): 58 to 289 s each on 16 vCPUs (AMD EPYC, Intel Xeon).", "rev-vdW-DF2 single point on a slab, with a search for lower electronic states, 3 runs (80 to 88 atoms): 29 to 641 s each on 16 vCPUs (AMD EPYC, Intel Xeon).", "r²SCAN+rVV10 single point on a slab, with a search for lower electronic states, 2 runs (80 to 88 atoms): 193 to 203 s each on 16 vCPUs (AMD EPYC).", "optB88-vdW single point on a slab, with a search for lower electronic states, 2 runs (80 to 88 atoms): 49 to 234 s each on 16 vCPUs (AMD EPYC, Intel Xeon).", "RPBE single point on a slab, with a search for lower electronic states, 2 runs (80 to 88 atoms): 56 to 65 s each on 16 vCPUs (AMD EPYC).", "rev-vdW-DF2 force constants of an adsorbate by finite differences in the DFT code, 2 runs (88 atoms): 466 to 559 s each on 16 vCPUs (AMD EPYC)."]}